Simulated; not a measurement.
{"formula": "Mg2In6Sn", "space_group": "C2/m", "property": "Mössbauer parameters", "of": {"nucleus": "119Sn"}, "method": {"name": "r²SCAN", "program": "dft", "known_error": "In our tests its isomer shifts missed 27 measured ones by 0.12 mm/s on average, and its splittings were typically a quarter off, and too large for tin(II)."}, "notes": ["The parameters are for atoms at rest. Velocities are for the γ ray of 23.87 keV. The splitting has the sign of eQVzz, for the excited level's tabulated quadrupole moment Q of −132 mb (Stone, IAEA, INDC(NDS)-0833, 2021).", "The isomer shift is against CaSnO₃ or SnO₂, from the density at the nucleus by a straight line that is fitted to the measured shifts of 27 sites. How well it ranks similar crystals hasn't been tested.", "Spin–orbit coupling is left out, which can move the gradients at and beside In and Sn. In our tests it moved some heavy elements' by next to nothing, and Bi's in Bi₂Se₃ by over half."], "caution": "The crystal's structure or ground state is in some doubt; see the notes after the results.", "structure": {"cell": {"a": 14.317, "b": 3.281, "c": 11.174, "beta": 118.61}, "sites": [["Mg", "4i", 0.3808, 0, 0.7454], ["In", "4i", 0.0348, 0, 0.6752], ["In", "4i", 0.2448, 0, 0.1162], ["In", "4i", 0.3242, 0, 0.4395], ["Sn", "2a", 0, 0, 0]], "relaxed_in": "r²SCAN", "starting_structure": "a calculated one from the Alexandria database"}, "values": {"sites": {"Sn": {"isomer_shift_mm_per_s": 2.43, "quadrupole_splitting_mm_per_s": 0.79, "Vzz_1e21_V_per_m2": -9.5, "asymmetry": 0.22, "Vzz_axis": "at 33° to its shortest bond (to Mg)"}}}, "ground_state": {"method": "r²SCAN", "program": "dft", "energy_above_hull_meV_per_atom": 68, "magnetic_order": "none"}, "notes_on_the_results": {"notes": ["By Löwdin's projections, Sn's valence shell holds 1.63 s and 3.01 p electrons, of which the p orbital along the axis of Vzz holds 1.19 electrons, and the two across it 0.91 each on average. These counts move charge from anions to cations, so they compare only between sites with like neighbours, and to about 0.03 electron. In our tests such counts followed large changes of a gradient, but not always those of about 10%. In a few test crystals an s electron was worth about +3.6 mm/s of shift, and a p electron −0.4.", "The remaining notes are on the crystal's structure and ground state.", "Another structure of this formula, one from Alexandria in space group P-1, lies 27 meV per atom below the crystal."]}, "run_times": {"this_property": ["r²SCAN single point with electric field gradients, 2 runs (9 atoms): 21 s (900 k-points) and 32 s (1,800 k-points) on 16 vCPUs (Intel Xeon).", "r²SCAN single point (9 atoms, 432 k-points): 10 s on 16 vCPUs (AMD EPYC).", "Together these used 17 vCPU-minutes."]}}